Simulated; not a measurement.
{"material": "amorphous SiO₂/largely crystalline HfO₂ with an oxide layer of 75% Dy and 25% Sc", "family": "dipole layers between amorphous silica and largely crystalline hafnia", "design": {"dopant": "Sc", "codopant": "Dy", "share": 75}, "added_cations_1e14_per_cm2": {"Dy": 5.44, "Sc": 1.81}, "method": "Learned potentials made this structure. NEP89 quenched the two films, and PET-MAD relaxed them, and then, with every mass set to 25 u, melted the middle of the stack at 5000 K, held it at 3200 K for 4.5 ps, cooled it to 1400 K in 9 ps and then to 100 K, and relaxed it. r²SCAN in our DFT code at 500 eV (PAW, Γ point, dipole correction) then relaxed it for up to 12 steps, towards 0.12 eV/Å. Atoms tagged 0 stayed where the potentials put them, and those tagged 2 moved as one body. The undoped stacks' and crystalline oxides' values were calculated beforehand in our DFT code, with the same PAW files. A threshold shift is the vacuum step of a blank, which is the same stack with a layer of HfO₂, less this stack's. The learned potential is poor for open 4f shells, so it melted Y in place of Dy, and only the DFT relaxation tells the two apart. There Dy is trivalent, with its 4f electrons held in the core, so their levels are left out of the gap.", "check_against_measurements": "This method missed its check: for six elements, differences between mean shifts were 0.32 V off, where 0.25 was allowed and predicting no change gives 0.44. That supports a large change's direction, and not its size. The other quantities are unchecked. Measured with Dy alone, in other stacks: about −0.25 V from a 1 nm cap, of which an unknown share reached the interface (Van Elshocht et al., Journal of Vacuum Science and Technology B 27, 209, 2009). Measured with Sc alone, in other stacks: −0.05 V for a whole film of its oxide, with fixed charge taken out (Adachi et al., ECS Transactions 11(4), 157, 2007).", "limits": "There is no silicon channel, gate metal or fixed charge, and the layer was put at the interface by hand. The potentials have no explicit long-range electrostatics. PET-MAD's energies favour large dipoles more than r²SCAN's do, so it probably exaggerates differences between layers. The slab's free faces can set its gap. The melt's height is fixed by an assumed volume for each oxide, which the added thickness mostly repeats.", "note": "This is one small glass. Its step scatters from glass to glass by 0.6 to 1.2 V, depending on the layer, so only the mean of many is a prediction. A state's shares are as our DFT code divides it among the atoms, and another division would give other shares.", "caution": "Some of these results are doubtful; see the notes after them.", "zero_of_the_shifts": "The blank only adds HfO₂ to HfO₂, which should shift nothing, yet its vacuum step lies 0.26 ± 0.05 V from that of the stack with no layer, for an unknown cause. So the zero of these shifts is unsure by about that much, and those from the blank were mostly more negative than the measured ones.", "threshold_shift_of_all_cells_V": {"mean": -0.432, "standard_error": 0.078, "cells": 127, "mean_from_the_stack_with_no_layer": -0.169}, "r2SCAN": {"vacuum_step_hafnia_less_silica_eV": -1.545, "slab_gap_eV": 3.613, "highest_filled_state_shares": {"O": 0.94, "Si": 0.03, "Hf": 0.0, "Sc": 0.01, "Dy": 0.02}, "lowest_empty_state_shares": {"O": 0.41, "Si": 0.0, "Hf": 0.58, "Sc": 0.0, "Dy": 0.01}, "threshold_shift_V": -0.1, "largest_force_left_eV_per_angstrom": 0.642, "dopants": {"Dy": {"effective_coordination_number": 5.61, "oxygen_bond_angstrom": 2.271, "share_of_its_oxygens_on_Si": 0.52, "share_of_its_oxygens_on_Hf": 0.45}, "Sc": {"effective_coordination_number": 3.77, "oxygen_bond_angstrom": 2.039, "share_of_its_oxygens_on_Si": 0.78, "share_of_its_oxygens_on_Hf": 0.22}}, "Si_O_Si_bridges": 40, "oxygens_on_one_Si": 16, "O_O_bonds": 0}, "structure_from_the_learned_potentials": {"cell_angstrom": [10.5, 10.5, 29.0], "elements": "O O O O O O Si Si Si O O O Si O Si Si Si Si O O O O O Si O O O Si O O Si O O O Si O O O Si O O Si O O O O O Si Si O Si O O O O O Si O O Si O Si O Si Si Si O O Si O O O O Hf Hf O Hf Hf O O Hf O O O Hf O O O O O O O Hf O Hf O O O O O Hf Hf O O O Hf Hf Hf O Hf O Hf O O O Hf O Hf O O O O O Hf O O O O O Hf O O Hf O Hf O O O Hf O O Hf Hf O Sc O O Dy Dy O O O O Dy O Sc Dy O O O O Dy O Dy", "tags": "11001100000011010001100001110101101101101100000100001011100001010101011112222112122221212122212121222122211211112112121221211112221211111111221211111111111111111111", "positions_angstrom": [[10.266, 8.264, 11.667], [7.234, 0.13, 13.074], [2.245, 6.961, 5.946], [9.739, 0.756, 5.159], [9.217, 0.099, 11.326], [6.667, 10.398, 10.444], [4.377, 3.445, 6.727], [8.325, 4.834, 6.508], [2.793, 5.748, 6.874], [3.972, 4.904, 6.095], [1.731, 2.239, 8.798], [9.006, 8.667, 5.487], [1.576, 1.424, 12.713], [2.743, 1.8, 13.768], [6.05, 4.673, 8.736], [7.67, 0.551, 11.539], [5.438, 9.182, 6.564], [8.047, 7.608, 6.284], [8.058, 1.578, 6.93], [2.21, 2.256, 11.407], [2.802, 4.461, 10.135], [2.16, 9.079, 7.697], [0.265, 2.458, 6.736], [9.608, 6.411, 8.519], [4.755, 3.789, 8.288], [6.998, 3.87, 9.742], [4.103, 8.635, 12.433], [10.257, 9.75, 12.262], [3.973, 8.956, 5.888], [7.761, 7.592, 12.116], [6.451, 1.424, 6.808], [7.702, 4.627, 12.169], [4.283, 6.086, 13.359], [10.213, 9.863, 7.366], [9.166, 7.056, 11.573], [0.189, 3.667, 10.524], [1.187, 9.284, 5.289], [5.269, 5.795, 9.649], [4.137, 5.746, 15.049], [9.506, 5.06, 7.62], [9.245, 6.347, 10.095], [0.848, 5.974, 13.499], [5.422, 9.258, 8.207], [1.712, 4.614, 7.346], [3.032, 2.526, 6.614], [6.487, 8.022, 6.157], [5.645, 2.652, 6.096], [3.631, 5.836, 9.663], [9.346, 2.083, 6.07], [3.34, 6.514, 8.187], [2.411, 8.58, 6.161], [6.914, 4.845, 7.355], [1.947, 8.592, 17.983], [8.411, 7.38, 7.893], [0.988, 9.507, 9.778], [9.84, 9.877, 13.803], [1.638, 3.196, 10.15], [0.404, 7.352, 8.29], [8.251, 6.157, 5.571], [1.647, 2.975, 7.368], [6.047, 0.08, 6.004], [3.394, 7.206, 12.498], [5.942, 1.275, 8.341], [6.847, 3.579, 11.347], [10.173, 9.781, 5.746], [5.512, 0.008, 9.271], [8.738, 3.546, 5.586], [4.085, 0.059, 10.008], [0.667, 8.96, 8.31], [5.337, 3.331, 11.796], [1.391, 10.346, 12.194], [3.844, 4.152, 15.005], [1.132, 2.596, 17.1], [2.049, 4.5, 22.308], [9.046, 4.494, 22.314], [0.298, 0.359, 22.017], [0.303, 7.084, 23.41], [7.188, 6.999, 20.145], [1.447, 4.052, 19.738], [7.3, 5.61, 22.03], [0.548, 10.274, 16.733], [7.3, 0.36, 22.023], [5.552, 5.94, 23.841], [0.282, 3.081, 21.826], [3.799, 1.831, 23.409], [6.169, 5.002, 19.935], [2.047, 0.691, 23.826], [0.106, 1.836, 13.173], [5.546, 3.128, 23.794], [2.151, 9.515, 20.276], [2.058, 8.384, 23.773], [3.816, 8.333, 21.821], [0.294, 1.832, 23.408], [9.987, 5.996, 12.536], [3.807, 7.086, 23.409], [2.428, 0.122, 16.078], [9.053, 8.381, 23.786], [7.116, 3.894, 17.712], [2.053, 5.944, 23.832], [2.041, 3.131, 23.776], [5.553, 9.746, 22.305], [0.36, 8.759, 19.598], [9.049, 0.686, 23.834], [3.802, 0.36, 22.015], [5.557, 8.382, 23.784], [7.496, 3.247, 19.572], [6.242, 8.352, 16.699], [5.552, 4.495, 22.317], [5.493, 6.01, 15.929], [8.579, 0.309, 18.509], [3.357, 1.679, 18.635], [0.085, 5.554, 19.479], [5.544, 0.686, 23.832], [9.044, 9.849, 20.18], [8.952, 4.517, 20.24], [7.297, 1.832, 23.416], [7.633, 8.098, 15.34], [9.048, 9.745, 22.307], [2.988, 6.677, 15.631], [9.056, 5.938, 23.838], [3.807, 3.082, 21.828], [5.583, 8.219, 20.025], [3.804, 5.608, 22.024], [2.934, 8.603, 16.226], [1.503, 4.564, 13.078], [9.094, 2.3, 18.708], [9.199, 7.179, 19.841], [9.04, 3.129, 23.792], [7.295, 3.079, 21.831], [2.051, 9.75, 22.301], [9.981, 5.445, 17.594], [0.299, 5.607, 22.024], [3.492, 8.014, 19.498], [4.079, 6.342, 18.511], [1.502, 2.198, 18.991], [0.465, 0.405, 18.712], [1.478, 6.976, 19.781], [0.886, 8.586, 15.7], [5.687, 5.372, 17.879], [8.869, 3.01, 14.674], [0.297, 8.331, 21.824], [7.305, 7.086, 23.416], [5.11, 0.66, 18.151], [7.306, 8.33, 21.826], [2.709, 9.456, 10.704], [6.683, 1.373, 19.288], [9.352, 0.851, 16.362], [6.39, 8.59, 13.407], [3.531, 3.703, 12.761], [4.905, 8.723, 15.28], [4.385, 9.187, 17.846], [7.769, 2.18, 11.538], [6.948, 6.886, 18.053], [9.43, 3.401, 16.693], [0.182, 5.925, 14.942], [8.877, 1.051, 14.353], [9.676, 7.29, 16.193], [3.217, 6.904, 10.857], [9.683, 9.004, 17.75], [5.072, 1.584, 16.527], [6.93, 10.015, 17.548], [9.634, 3.75, 12.465], [1.893, 7.188, 13.109], [3.103, 2.192, 15.952]]}, "structure_after_r2SCAN": {"cell_angstrom": [10.5, 10.5, 29.0], "elements": "O O O O O O Si Si Si O O O Si O Si Si Si Si O O O O O Si O O O Si O O Si O O O Si O O O Si O O Si O O O O O Si Si O Si O O O O O Si O O Si O Si O Si Si Si O O Si O O O O Hf Hf O Hf Hf O O Hf O O O Hf O O O O O O O Hf O Hf O O O O O Hf Hf O O O Hf Hf Hf O Hf O Hf O O O Hf O Hf O O O O O Hf O O O O O Hf O O Hf O Hf O O O Hf O O Hf Hf O Sc O O Dy Dy O O O O Dy O Sc Dy O O O O Dy O Dy", "tags": "11001100000011010001100001110101101101101100000100001011100001010101011112222112122221212122212121222122211211112112121221211112221211111111221211111111111111111111", "positions_angstrom": [[10.346, 8.23, 11.83], [7.231, 0.109, 13.069], [2.245, 6.961, 5.946], [9.739, 0.756, 5.159], [9.235, 0.008, 11.438], [6.727, 10.352, 10.392], [4.377, 3.445, 6.727], [8.325, 4.834, 6.508], [2.793, 5.748, 6.874], [3.972, 4.904, 6.095], [1.731, 2.239, 8.798], [9.006, 8.667, 5.487], [1.593, 1.422, 12.602], [2.812, 1.735, 13.585], [6.05, 4.673, 8.736], [7.678, 0.482, 11.531], [5.438, 9.182, 6.564], [8.047, 7.608, 6.284], [8.058, 1.578, 6.93], [2.165, 2.246, 11.29], [2.842, 4.48, 10.145], [2.16, 9.079, 7.697], [0.265, 2.458, 6.736], [9.608, 6.411, 8.519], [4.755, 3.789, 8.288], [7.02, 3.823, 9.676], [4.004, 8.588, 12.546], [10.341, 9.736, 12.338], [3.973, 8.956, 5.888], [7.836, 7.586, 12.187], [6.451, 1.424, 6.808], [7.646, 4.569, 12.091], [4.366, 5.926, 13.115], [10.213, 9.863, 7.366], [9.218, 7.051, 11.609], [0.194, 3.78, 10.346], [1.187, 9.284, 5.289], [5.287, 5.796, 9.654], [4.385, 5.517, 14.804], [9.506, 5.06, 7.62], [9.268, 6.406, 10.103], [0.85, 5.764, 13.48], [5.422, 9.258, 8.207], [1.712, 4.614, 7.346], [3.032, 2.526, 6.614], [6.487, 8.022, 6.157], [5.645, 2.652, 6.096], [3.651, 5.858, 9.652], [9.346, 2.083, 6.07], [3.34, 6.514, 8.187], [2.411, 8.58, 6.161], [6.914, 4.845, 7.355], [2.35, 8.237, 17.759], [8.411, 7.38, 7.893], [0.995, 9.456, 9.797], [10.014, 9.952, 13.936], [1.64, 3.248, 10.088], [0.404, 7.352, 8.29], [8.251, 6.157, 5.571], [1.647, 2.975, 7.368], [6.047, 0.08, 6.004], [3.398, 7.116, 12.479], [5.942, 1.275, 8.341], [6.854, 3.481, 11.268], [10.173, 9.781, 5.746], [5.525, -0.001, 9.271], [8.738, 3.546, 5.586], [4.119, 0.03, 10.053], [0.667, 8.96, 8.31], [5.364, 3.092, 11.637], [1.43, 10.314, 12.184], [3.977, 3.952, 14.721], [1.542, 2.747, 16.634], [2.72, 4.64, 21.886], [9.717, 4.634, 21.892], [0.968, 0.499, 21.595], [0.973, 7.224, 22.988], [7.977, 6.991, 19.718], [2.03, 4.087, 19.291], [7.971, 5.749, 21.608], [0.595, 10.15, 15.864], [7.971, 0.5, 21.602], [6.222, 6.08, 23.419], [0.952, 3.22, 21.404], [4.469, 1.971, 22.988], [6.751, 5.007, 19.505], [2.718, 0.831, 23.405], [0.115, 1.813, 13.042], [6.216, 3.268, 23.372], [2.75, 9.67, 19.838], [2.728, 8.524, 23.351], [4.487, 8.473, 21.399], [0.964, 1.972, 22.987], [10.012, 5.923, 12.502], [4.478, 7.226, 22.987], [2.596, -0.089, 15.7], [9.723, 8.521, 23.365], [7.929, 3.992, 17.289], [2.724, 6.084, 23.411], [2.711, 3.27, 23.354], [6.223, 9.885, 21.883], [0.94, 8.956, 19.157], [9.719, 0.826, 23.412], [4.472, 0.5, 21.593], [6.228, 8.522, 23.362], [8.233, 3.365, 19.187], [6.385, 8.384, 16.95], [6.222, 4.635, 21.895], [5.869, 5.568, 15.466], [9.073, 0.425, 18.101], [3.662, 1.748, 18.173], [0.863, 5.682, 19.162], [6.214, 0.825, 23.41], [9.702, 10.019, 19.786], [9.566, 4.816, 19.852], [7.967, 1.972, 22.994], [7.688, 8.14, 15.37], [9.718, 9.885, 21.885], [3.281, 6.474, 15.432], [9.726, 6.078, 23.416], [4.477, 3.221, 21.406], [6.385, 8.155, 19.449], [4.475, 5.748, 21.603], [3.141, 8.431, 15.998], [1.462, 4.369, 12.989], [9.88, 2.405, 18.506], [9.96, 7.384, 19.387], [9.71, 3.269, 23.37], [7.965, 3.218, 21.409], [2.721, 9.889, 21.879], [10.574, 5.546, 17.394], [0.969, 5.746, 21.602], [4.024, 8.065, 19.223], [5.036, 6.852, 17.733], [1.731, 2.231, 18.493], [0.934, 0.336, 18.029], [2.409, 6.928, 19.722], [1.092, 8.307, 15.421], [6.407, 5.332, 17.396], [8.884, 3.116, 14.39], [0.967, 8.471, 21.402], [7.975, 7.225, 22.994], [5.533, 0.862, 17.921], [7.977, 8.47, 21.404], [2.751, 9.372, 10.708], [7.212, 1.649, 18.911], [9.532, 1.097, 16.104], [6.492, 8.526, 13.583], [3.567, 3.627, 12.555], [5.108, 8.549, 15.364], [4.679, 9.483, 17.751], [7.842, 2.11, 11.477], [7.76, 6.779, 17.598], [10.033, 3.681, 16.182], [0.108, 5.56, 14.893], [8.786, 1.231, 14.241], [9.71, 7.225, 16.132], [3.229, 6.967, 10.803], [9.925, 9.141, 17.255], [5.537, 1.599, 16.217], [7.263, 10.102, 17.451], [9.613, 3.72, 12.266], [1.911, 6.951, 13.092], [3.456, 2.006, 15.695]]}, "notes_on_the_results": {"known_limit": "Where our DFT code holds a lanthanide's 4f shell in the core, it uses pslibrary's PAW files with an added f projector. That projector was set by agreement with VASP, so a repeat in VASP isn't wholly independent. "}, "run_times": ["melt and quench of 2 cells with the learned potential PET-MAD, 64 runs (164 atoms): 2,870 to 5,125 s each on 4 vCPUs (AMD EPYC).", "r²SCAN relaxation in our DFT code, 128 runs (164 atoms): 122 to 1,159 s each on 16 vCPUs (AMD EPYC, Intel Xeon).", "HSE06 single point in our DFT code, 4 runs (164 atoms): 461 to 818 s each on 16 vCPUs (AMD EPYC, Intel Xeon)."]}